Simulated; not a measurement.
{"formula": "TaCo3Zn2", "space_group": "Cmmm", "property": "altermagnetism and spin splitting", "method": {"name": "r²SCAN", "program": "dft", "known_error": "Its classing of a given order agreed with a second analysis for all 137 antiferromagnets in our tests, so it is as sure as the calculated order and structure."}, "notes": ["The values leave out spin–orbit coupling.", "The remaining notes are on the crystal's structure and ground state.", "r²SCAN puts the magnetic metals Cr, Fe and Co too low in energy beside many of their compounds, so one that has been made can seem unstable, most of all where that element is among its competing phases.", "r²SCAN can give a metal moments that are too large, or that the real one lacks, and can choose the wrong order."], "structure": {"cell": {"a": 4.21, "b": 12.616, "c": 5.668}, "sites": [["Ta", "4i", 0, 0.1593, 0], ["Co", "4k", 0, 0, 0.263], ["Co", "8n", 0, 0.331, 0.2506], ["Zn", "2b", 0.5, 0, 0], ["Zn", "2c", 0.5, 0, 0.5], ["Zn", "4j", 0, 0.1685, 0.5]], "relaxed_in": "r²SCAN", "starting_structure": "a calculated one from the Alexandria database"}, "values": {"is_altermagnet": false, "largest_spin_moment_within_a_sphere_μB": 1.19}, "ground_state": {"method": "r²SCAN", "program": "dft", "energy_above_hull_meV_per_atom": 43, "magnetic_order": "antiferromagnetic"}, "notes_on_the_results": {"notes": ["In the calculated order, spins are opposed in all of the Co1–Co1 pairs at 2.69 Å and in all of the Co2–Co2 pairs at 2.83 Å. An element's sites are numbered as they come in the structure. The real crystal's pattern can be another.", "It isn't an altermagnet, since an inversion takes one spin's atoms to the other's, which makes the two spins' bands the same at every k-point. None of the orders that were searched is one."]}}